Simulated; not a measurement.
{"reaction": "Cu(iPr-fmd)2 → Cu(iPr-fmd) + iPr-fmd", "what": "Loss of iPr-fmd from bis(N,N'-diisopropylformamidinato)copper as a radical, in the gas", "ligands": {"iPr-fmd": "N,N'-diisopropylformamidinato"}, "about": "Each species is calculated as one uncharged molecule in vacuum, in its lowest form found, whatever its form in a real solid, liquid or vapour. Molecules are chosen to fill series, and some have never been made.", "series": ["Loss of iPr-fmd from M(iPr-fmd)2 as a radical, in the gas", "Loss of X from CuX2 as a radical, in the gas"], "method": {"program": "The DFT code, in Gaussian basis sets, with all electrons and scalar relativity (X2C).", "structures": "Shapes, conformers and spins were searched with the learned potential OrbMol-v2. The lowest few of each spin were then relaxed in PBE0-D3(BJ), which also gave the harmonic vibrations. That used x2c-TZVPPall on C and H, and the energies' basis on other atoms.", "energies": "Single points on those structures, each with a search for lower electronic states, in x2c-TZVPPall (quadruple zeta from K on) with added diffuse functions, and with no counterpoise correction. Open shells are unrestricted, and so is a singlet where that lowers it. Each species has the spin that is lowest in ωB97M-V, which is the main method. ωB97M(2) is a double hybrid. Its second-order term can fail badly for a partly filled d shell, above all in the first row.", "thermal_terms": "An ideal gas at 1 bar, of rigid rotors with PBE0-D3(BJ)'s unscaled harmonic vibrations. The entropy of modes under about 100 cm⁻¹ is damped by Grimme's formula. Only one conformer counts, so entropies and free energies of floppy molecules are rough. All the methods share these terms, and the spin–orbit shift.", "charges_and_bond_orders": "Intrinsic charges and spin populations come from the DFT code's own form of intrinsic atomic orbitals, and bond orders are Wiberg–Mayer indices in similar orbitals.", "spin_orbit_coupling": "Only degenerate radicals' first-order lowering is counted, from their PBE0 orbitals, or for a free atom from the DFT code's built-in PBE atom."}, "check_against_measurements": "This reaction counts as unchecked, as the check had too few cases like it. On 30 measured transition metals' bond enthalpies (nearly all to F, Cl or methyl, and none of them to Zr or Hf), ωB97M-V is off by a mean of 18 kJ/mol (4.8%), and passes the marks that were set beforehand.", "check_of_the_search": "Of 139 random reactions that were searched again, with 2.5 times the effort and other random starts, 0 of 263 species and 2 of 32 saddles came out over 4 kJ/mol lower. The largest fall in a barrier was 41 kJ/mol (13%). The reaction enthalpies moved by a mean of 0.1 kJ/mol (0.04%). That leaves out 1 whose repeat hadn't ended.", "products_less_reactants": {"enthalpy_at_298_K_kJ_per_mol": {"ωB97M-V": 260.1, "PBE0-D3(BJ)": 271.2, "r²SCAN-D4": 282.0, "ωB97M(2)": 249.5}, "agreement": "The 4 values agree on its sign. They span 32 kJ/mol, or 12% of ωB97M-V's.", "its_parts_kJ_per_mol": {"ωB97M-V electronic energy": 270.9, "spin–orbit shift": 0.0, "PBE0-D3(BJ) zero-point energy": -10.9, "heating to 298 K": 0.2}, "PBE0-D3(BJ)_entropy_at_298_K_J_per_mol_K": 218, "ωB97M-V_Gibbs_energy_at_1_bar_kJ_per_mol": {"298 K": 195, "500 K": 150, "700 K": 105}, "D3(BJ)_dispersion's_part_of_PBE0's_value_kJ_per_mol": 29.3}, "the_broken_bond_in_PBE0-D3(BJ)": {"ligand": "iPr-fmd", "binds": "by 2 of its 2 possible donor atoms", "distances_Å": {"Cu–N": [2.012, 2.012]}, "sum_of_those_bonds'_orders": 0.63, "ligand's_intrinsic_charge_e": -0.57, "ligand's_Bader_charge_e": -0.55, "electronic_energy_to_part_the_unrelaxed_fragments_kJ_per_mol": 308, "their_relaxation_afterwards_kJ_per_mol": {"the rest": -4, "the ligand": -22}}, "ceilings_on_the_rate": {"method": "A rough ceiling, as no path was searched: the equilibrium constant, times the rate at which the two products would rejoin if every collision of hard spheres 5 Å across did so, and at most kT/h. A barrier to rejoining, a change of spin or the need to line up makes the real rate lower, perhaps by powers of ten. It's the forward rate alone, in the high-pressure limit, so a small molecule at a reactor's pressure can be far slower, and a surface far faster. The rates aren't checked against measurements, and an error of 10 kJ/mol changes one 8-fold at 300 °C. The methods share their entropies, whose error can be tenfold too, and isn't in the spread.", "200 °C": {"log10_of_the_rate_per_s": {"ωB97M-V": -7.5, "PBE0-D3(BJ)": -8.8, "r²SCAN-D4": -10.0, "ωB97M(2)": -6.4}, "spread_across_methods_in_powers_of_ten": 3.6, "in_ωB97M-V": {"set_by": "the products' parting", "ΔH_kJ_per_mol": 258, "log10_of_the_prefactor_of_exp(−ΔH/RT)_per_s": 20.9}}, "300 °C": {"log10_of_the_rate_per_s": {"ωB97M-V": -2.5, "PBE0-D3(BJ)": -3.5, "r²SCAN-D4": -4.5, "ωB97M(2)": -1.6}, "spread_across_methods_in_powers_of_ten": 3.0, "in_ωB97M-V": {"set_by": "the products' parting", "ΔH_kJ_per_mol": 257, "log10_of_the_prefactor_of_exp(−ΔH/RT)_per_s": 20.9}}, "400 °C": {"log10_of_the_rate_per_s": {"ωB97M-V": 1.0, "PBE0-D3(BJ)": 0.1, "r²SCAN-D4": -0.7, "ωB97M(2)": 1.8}, "spread_across_methods_in_powers_of_ten": 2.5, "in_ωB97M-V": {"set_by": "the products' parting", "ΔH_kJ_per_mol": 256, "log10_of_the_prefactor_of_exp(−ΔH/RT)_per_s": 20.8}}}, "species": [{"species": "Cu(iPr-fmd)2", "name": "bis(N,N'-diisopropylformamidinato)copper", "formula": "C14H30CuN4", "spin": "doublet", "⟨S²⟩_in_ωB97M-V": 0.753, "starts_relaxed": {"by the learned potential": 48, "by DFT, until clearly higher": 2}, "in_PBE0-D3(BJ)": {"bonds_to_the_centre": [{"ligand": "iPr-fmd", "count": 2, "binds": "by 2 of its 2 possible donor atoms", "distances_Å": {"Cu–N": [2.012, 2.012]}, "sum_of_those_bonds'_orders": 0.63, "ligand's_intrinsic_charge_e": -0.57}], "angles_degrees": {"N–Cu–N": [67, 114, 171]}, "centre's_charge_e": {"intrinsic": 1.15, "Bader": 1.1}, "centre's_intrinsic_spin_population": 0.64, "dipole_moment_D": 0.0, "highest_filled_level_eV": -5.54, "orbital_gap_eV": 3.86, "zero_point_energy_kJ_per_mol": 1135.5, "entropy_at_298_K_J_per_mol_K": 689, "strongest_harmonic_infrared_bands_[cm⁻¹,km/mol]": [[1379, 243], [1660, 1375], [3022, 163], [3049, 195], [3128, 340]], "atoms_Å": "Cu 0.000 0.000 0.000; C -3.853 -0.214 -0.203; C -3.124 -0.132 1.131; C -3.200 -1.450 1.887; N -1.757 0.281 0.939; C -1.315 1.429 1.386; N -0.097 1.735 1.015; C 0.590 2.887 1.541; C 1.006 3.836 0.427; C 1.783 2.463 2.385; H -4.888 -0.535 -0.069; H -3.853 0.757 -0.702; H -3.355 -0.928 -0.862; H -3.624 0.635 1.742; H -4.238 -1.741 2.062; H -2.717 -2.245 1.317; H -2.693 -1.371 2.850; H -1.921 2.088 2.024; H -0.112 3.426 2.195; H 1.707 3.345 -0.250; H 1.493 4.725 0.832; H 0.139 4.150 -0.156; H 2.481 1.877 1.783; H 1.461 1.842 3.222; H 2.316 3.330 2.781; C 2.103 1.558 -2.843; C 2.668 0.483 -1.925; C 3.719 1.051 -0.984; N 1.611 -0.169 -1.194; C 1.315 -1.429 -1.386; N 0.243 -1.847 -0.761; C -0.133 -3.238 -0.747; C -1.523 -3.437 -1.330; C -0.034 -3.807 0.662; H 2.898 2.065 -3.395; H 1.561 2.305 -2.259; H 1.404 1.124 -3.559; H 3.156 -0.276 -2.555; H 4.536 1.512 -1.543; H 3.281 1.812 -0.337; H 4.132 0.266 -0.348; H 1.921 -2.088 -2.024; H 0.579 -3.785 -1.383; H -2.268 -2.913 -0.730; H -1.791 -4.496 -1.351; H -1.575 -3.045 -2.347; H 0.986 -3.722 1.040; H -0.688 -3.254 1.339; H -0.326 -4.859 0.685"}}, {"species": "Cu(iPr-fmd)", "name": "(N,N'-diisopropylformamidinato)copper", "formula": "C7H15CuN2", "spin": "singlet", "spins_tried": ["singlet", "triplet"], "starts_relaxed": {"by the learned potential": 42, "by DFT, until clearly higher": 2}, "in_PBE0-D3(BJ)": {"bonds_to_the_centre": [{"ligand": "iPr-fmd", "count": 1, "binds": "by 2 of its 2 possible donor atoms", "distances_Å": {"Cu–N": [2.011, 2.012]}, "sum_of_those_bonds'_orders": 0.67, "ligand's_intrinsic_charge_e": -0.61}], "angles_degrees": {"N–Cu–N": [68]}, "centre's_charge_e": {"intrinsic": 0.61, "Bader": 0.58}, "dipole_moment_D": 0.61, "highest_filled_level_eV": -5.33, "orbital_gap_eV": 3.64, "zero_point_energy_kJ_per_mol": 564.6, "entropy_at_298_K_J_per_mol_K": 466, "strongest_harmonic_infrared_bands_[cm⁻¹,km/mol]": [[1366, 157], [1616, 923], [3040, 108], [3117, 133], [3128, 122]], "atoms_Å": "Cu 0.000 0.000 0.000; C -1.291 3.627 0.847; C -0.213 3.329 -0.184; C -0.746 3.522 -1.597; N 0.287 1.990 -0.015; C 1.548 1.739 0.250; N 1.917 0.484 0.372; C 3.272 0.106 0.677; C 3.843 -0.761 -0.436; C 3.333 -0.618 2.015; H -1.688 4.637 0.728; H -2.117 2.919 0.734; H -0.897 3.524 1.860; H 0.614 4.039 -0.030; H -1.136 4.533 -1.740; H 0.039 3.344 -2.334; H -1.555 2.813 -1.788; H 2.275 2.555 0.365; H 3.886 1.016 0.753; H 4.869 -1.064 -0.216; H 3.236 -1.663 -0.551; H 3.833 -0.226 -1.386; H 2.711 -1.517 1.978; H 2.956 0.018 2.817; H 4.354 -0.919 2.258"}}, {"species": "iPr-fmd", "name": "the neutral radical of the N,N'-diisopropylformamidinato ligand", "formula": "C7H15N2", "smiles": "CC(C)[N]C=NC(C)C", "spin": "doublet", "⟨S²⟩_in_ωB97M-V": 0.785}], "run_times": ["search over shapes, conformers and spins, with the learned potential OrbMol-v2, 3 runs (24 to 49 atoms): 85 to 838 s each on 4 vCPUs (AMD EPYC, Intel Xeon).", "PBE0-D3(BJ) relaxations and vibrations, in the DFT code (49 atoms): 1,288 s on 32 vCPUs (AMD EPYC).", "single points in four functionals, with PBE0's charges and bond orders, in the DFT code (49 atoms): 511 s on 32 vCPUs (AMD EPYC).", "PBE0-D3(BJ) relaxations and vibrations, in the DFT code, 2 runs (24 to 25 atoms): 159 to 527 s each on 8 vCPUs (AMD EPYC).", "single points in four functionals, with PBE0's charges and bond orders, in the DFT code, 2 runs (24 to 25 atoms): 88 to 969 s each on 8 vCPUs (AMD EPYC).", "PBE0-D3(BJ) single points of the two unrelaxed fragments, in the DFT code (25 atoms): 28 s on 16 vCPUs (AMD EPYC)."]}